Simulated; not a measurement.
{"formula": "BaCoTeO5", "space_group": "C2/c", "property": "refractive index and optical absorption", "method": {"name": "r²SCAN+U by independent particles, moved to HSE06's gap, without excitons, local fields, phonons or spin–orbit coupling", "program": "dft", "known_error": "We have no test on magnets, and in our tests on 54 other crystals with direct gaps over 1.2 eV, it missed the refractive index measured below the gap by 3% on average."}, "notes": ["In a magnet one shift for all transitions is crude, and those within an ion's own shell, which colour many such crystals, are missing. If p, d or f levels of Te form a band edge, spin–orbit coupling mixes them, which can brighten a weak or forbidden transition, though not one that parity forbids, and can shrink the spread between polarisations.", "The onsets share the error of HSE06's gap. In our tests on 44 magnetic insulators of 3d metals, HSE06 missed the measured gap, mostly an edge of absorption, by 0.7 eV on average, and was usually too wide.", "The remaining notes are on the crystal's structure and ground state.", "In our tests on oxides, the gap in r²SCAN with a U missed measured ones by 0.5 eV on average, and was about as often too wide as too narrow.", "r²SCAN+U can choose the wrong magnetic order, or give one to a crystal that really has none."], "structure": {"cell": {"a": 6.959, "b": 9.649, "c": 7.454, "beta": 112.23}, "sites": [["Ba", "4e", 0, 0.3367, 0.25], ["Co", "4e", 0, 0.6924, 0.25], ["Te", "4a", 0, 0, 0], ["O", "4e", 0, 0.0605, 0.25], ["O", "8f", 0.0912, 0.1843, 0.5873], ["O", "8f", 0.2154, 0.4389, 0.9225]], "relaxed_in": "r²SCAN+U (U = 2.3 eV on Co)", "starting_structure": "a calculated one from the Alexandria database"}, "values": {"refractive_index_at_long_wavelengths": 1.92, "electronic_permittivity": 3.68, "refractive_index_at_589_nm": 1.97, "refractive_index_at_589_nm_by_polarisation": {"at 21° from c": 1.93, "at 43° from a": 1.98, "along b": 2.0}, "birefringence_at_long_wavelengths": 0.063, "birefringence_at_589_nm": 0.071, "abbe_number": 24, "onset_of_direct_absorption_at_1_per_μm_eV": 3.46, "onset_above_band_gap_eV": 0.69, "onset_of_direct_absorption_at_10_per_μm_eV": 4.17, "direct_absorption_at_589_nm_per_μm": 0, "efficiency_of_an_ideal_solar_cell_0.5_μm_thick_by_direct_absorption_percent": 1.8}, "ground_state": {"method": "r²SCAN+U", "program": "dft", "energy_above_hull_meV_per_atom": 32, "magnetic_order": "antiferromagnetic"}, "notes_on_the_results": {"notes": ["Every transition is moved up by 0.85 eV, which makes the least direct gap 2.82 eV, as in HSE06. The band gap in HSE06 is 2.78 eV, and without phonons nothing is absorbed between the two.", "The transition across r²SCAN+U's least direct gap is forbidden or nearly so: its Kane energy 2|p|²/m is under 0.01 eV. The first transition at that point whose mean Kane energy is 1 eV or more lies 0.96 eV higher.", "Direct absorption that is under 1 per μm, but can still matter in a thick piece, begins at the least direct gap of 2.82 eV.", "Some polarisation reaches 1 per μm at 3.33 eV, and at 3.74 eV all of them do, a spread of 0.42 eV. The first polarisation lies along b and the last nearly perpendicular to the bc plane, 90° apart.", "Sunlight (AM1.5G) offers 3.3 mA/cm² above the band gap of 2.78 eV, of which a film 500 nm thick on a mirror, with no reflection at its front, absorbs 0.8. With only the radiative loss of a perfect absorber with that gap, a film's efficiency would be 1.8%."]}, "run_times": {"this_property": ["HSE06 single point with band energies (32 atoms, 20 k-points, bands at 6 k-points, spin-polarised): 1.9 min on 16 vCPUs (AMD EPYC).", "r²SCAN+U single point with independent-particle optics, 2 runs (32 atoms, 90 k-points, spin-polarised): 78 s (1 k-point for the optics, 86 empty bands) and 57 min (138 empty bands) on 16 vCPUs (AMD EPYC).", "Together these used 16 vCPU-hours."]}}